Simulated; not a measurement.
{"formula": "K2HgMnCl6", "space_group": "P-1", "property": "Bader charges", "method": {"name": "r²SCAN+U+rVV10 (U = 1.7 eV on Mn), with Bader's analysis of the density", "program": "our DFT code", "known_error": "In our tests on over 100 crystals, our DFT code's and VASP's mean charges of an element differed by 0.01 e in the median, and by about 0.3 e at most, in perchlorates, where our DFT code's match a calculation with all the electrons."}, "notes": ["A Bader charge is not an oxidation state: in a salt it's usually smaller, and in an alloy it also counts how the atoms share the space.", "Our own script averages the atoms' charges, and gives any maximum of the density on a bond between two like atoms of a non-metal or metalloid to those atoms.", "The values leave out spin–orbit coupling.", "The remaining notes are on the crystal's structure and ground state.", "In our tests on five chlorides and bromides, the gap in r²SCAN with a U was up to 1.5 eV too narrow.", "r²SCAN+U+rVV10 can choose the wrong magnetic order, or give one to a crystal that really has none."], "values": {"mean_charges_e": {"K": 0.88, "Hg": 0.96, "Mn": 1.47, "Cl": -0.7}, "mean_basin_volumes_Å3": {"K": 22.2, "Hg": 19.4, "Mn": 11.0, "Cl": 30.6}}, "structure": {"cell": {"a": 6.996, "b": 7.189, "c": 7.052, "alpha": 118.73, "beta": 90.27, "gamma": 119.07}, "sites": [["K", "2i", 0.2556, 0.499, 0.7389], ["Hg", "1a", 0, 0, 0], ["Mn", "1f", 0.5, 0, 0.5], ["Cl", "2i", 0.1916, 0.0023, 0.6793], ["Cl", "2i", 0.3037, 0.9654, 0.173], ["Cl", "2i", 0.2767, 0.5185, 0.2841]], "relaxed_in": "r²SCAN+U+rVV10 (U = 1.7 eV on Mn)", "starting_structure": "a calculated one from the Alexandria database"}, "ground_state": {"method": "r²SCAN+U+rVV10", "program": "our DFT code", "energy_above_hull_meV_per_atom": 31, "magnetic_order": "antiferromagnetic"}, "run_times": {"this_property": ["Our DFT code, r²SCAN+U+rVV10 single point with Bader charges (20 atoms, 90 k-points, spin-polarised): 81 s on 16 vCPUs (Intel Xeon)."]}}